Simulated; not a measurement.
{"material": "amorphous Hf₆₇Sc₂₈Al₅ oxynitride with 50% N", "nominal_atomic_percent": {"Al": 2.03, "Hf": 27.15, "N": 29.74, "O": 29.74, "Sc": 11.35}, "how_its_cells_were_made": "The learned potential PET-MAD-S 1.6 cooled 6 melts of about 98 atoms (starting temperature 4300 to 4400 K) at 95 to 290 K/ps, with its pressure corrected to DFT's, to 45% of their starting temperature, and then to 300 K in a few ps. VASP, in r²SCAN+rVV10 without spin, then relaxed each glass's atoms and volume at 0 K. Springs kept the hot anions from pairing. So fast a quench leaves more disorder than a real glass has, and the composition may really crystallise or unmix.", "cell": "Number 6 of 6. One cell's values scatter about the glass's.", "atoms_in_the_cell": {"Al": 2, "Hf": 27, "N": 29, "O": 30, "Sc": 11}, "structure": {"method": "A learned potential's quench, last relaxed in r²SCAN+rVV10 by our DFT code.", "cubic_cell_side_angstrom": 10.861, "positions_angstrom": {"Al": [[8.71, 5.92, 5.13], [6.83, 7.08, 0.33]], "Hf": [[3.92, 7.12, 0.15], [1.55, 8.95, 10.46], [5.29, 9.54, 8.81], [6.0, 4.43, 0.83], [0.15, 4.04, 3.71], [4.91, 2.64, 3.73], [9.06, 6.84, 2.14], [4.3, 10.57, 5.78], [7.87, 3.66, 9.41], [8.3, 1.63, 1.89], [5.96, 6.11, 8.55], [8.56, 9.88, 10.49], [0.18, 5.59, 9.99], [6.46, 8.26, 5.58], [2.97, 4.59, 8.75], [10.71, 3.46, 7.43], [3.2, 5.38, 3.61], [0.98, 10.09, 7.22], [6.34, 5.95, 3.49], [3.44, 7.38, 6.26], [5.58, 1.98, 7.95], [10.3, 1.09, 4.53], [4.57, 8.73, 3.03], [0.51, 6.66, 6.81], [7.65, 3.21, 6.18], [8.07, 0.1, 7.42], [10.63, 10.34, 1.88]], "N": [[5.6, 7.66, 9.86], [6.56, 1.65, 2.89], [7.07, 4.84, 5.0], [7.79, 7.42, 4.01], [8.69, 1.46, 5.72], [5.85, 0.14, 7.16], [4.78, 6.89, 4.59], [1.54, 4.05, 10.28], [9.88, 3.88, 9.31], [4.89, 4.58, 2.62], [7.98, 9.54, 5.91], [7.4, 5.71, 1.74], [6.46, 4.12, 7.79], [3.55, 3.94, 4.97], [1.75, 4.31, 2.59], [7.41, 9.51, 8.91], [1.21, 4.86, 7.6], [5.69, 9.79, 4.34], [4.1, 5.89, 7.51], [1.71, 8.23, 7.15], [7.1, 5.44, 10.14], [9.01, 0.05, 3.18], [7.71, 1.95, 8.26], [3.61, 2.86, 7.94], [9.71, 7.3, 5.95], [4.73, 8.74, 6.92], [4.24, 5.03, 10.57], [2.68, 0.41, 6.9], [5.77, 2.36, 5.7]], "O": [[0.76, 1.91, 8.35], [1.89, 6.94, 10.27], [3.55, 9.04, 10.2], [7.13, 7.04, 7.21], [7.33, 0.11, 0.7], [4.13, 2.16, 1.71], [9.84, 0.91, 0.51], [4.38, 10.33, 1.81], [7.1, 2.79, 0.31], [4.81, 0.71, 9.63], [5.46, 7.48, 1.6], [9.83, 5.63, 3.68], [0.85, 0.77, 2.96], [10.31, 6.95, 8.59], [3.0, 9.17, 4.33], [10.48, 8.44, 2.86], [8.15, 8.19, 0.69], [3.51, 1.21, 4.25], [10.46, 9.24, 0.11], [1.79, 6.56, 4.83], [9.84, 10.0, 8.06], [2.99, 7.25, 2.23], [0.05, 10.24, 5.36], [10.29, 5.99, 0.87], [9.47, 4.46, 6.11], [1.72, 9.62, 1.56], [9.74, 2.74, 2.97], [2.05, 1.55, 0.28], [1.45, 10.41, 9.18], [0.64, 2.71, 5.32]], "Sc": [[5.49, 0.85, 0.9], [2.65, 2.37, 5.96], [0.31, 2.32, 10.29], [1.59, 8.11, 3.39], [2.8, 3.63, 0.93], [9.36, 8.85, 4.63], [5.1, 4.58, 6.14], [2.71, 0.64, 2.16], [7.19, 0.4, 4.5], [8.82, 8.1, 7.7], [2.73, 1.14, 8.98]]}}, "density": {"method": "The volume that VASP's r²SCAN+rVV10 gave after the learned potential's quench.", "known_error": "It was 4% from the measured density (root mean square) in 45 oxide glasses and dense films.", "g_per_cm3": 8.1}, "thermal_conductivity": {"method": "Calculated by the harmonic theory of Allen and Feldman, in r²SCAN+rVV10 without spin, by our plane-wave PAW DFT code. That relaxed the cell's atoms again at its volume, to 0.003 eV/Å, and found its force constants by perturbation theory, at 500 eV and Γ. They were interpolated to 4×4×4 wavevectors, with the long-ranged forces of the Born charges. A mode's diffusivity sums its couplings to the others by the heat flux, and we gave that sum's delta function a Gaussian's standard deviation of 1.1 meV, which is four spacings of the lower half of the modes. The modes have Bose–Einstein statistics, and the structure is frozen at every temperature. Anharmonicity, the long free paths of sound waves, any electrons' heat and a film's interfaces are left out.", "known_error": "It usually reads low, and it failed its check on films. For about 55 bulk oxide glasses at room temperature, it gave a median 0.8 of the measured value, and 0.65 to 1.1 for eight in ten. About a quarter of those were measured as diffusivities, which we multiplied by our own heat capacities. For 19 oxide and nitride films the median was 0.8 too, but that range was 0.5 to 1.6, and it predicted the changes between one laboratory's films no better than assuming none. In–Zn and In–Ga–Zn oxides read 0.45 to 0.75, and no oxide of Hf or Zr could be checked. Other temperatures are nearly unchecked, and the cold values can be much lower still, as Si₃N₄'s was at 100 K.", "cautions": ["Some of these results are doubtful; see the notes after them."], "at_300_k_w_per_m_k": 0.793, "along_x_y_and_z_at_300_k_w_per_m_k": [0.83, 0.788, 0.76], "by_temperature_w_per_m_k": {"100 K": 0.388, "150 K": 0.536, "200 K": 0.649, "250 K": 0.732, "300 K": 0.793, "400 K": 0.87, "500 K": 0.913, "600 K": 0.94}, "notes_on_the_results": {"cautions": ["In this cell, the Bragg reflections are near or over our limit for a glass, so there may be some crystalline order."]}}, "dielectric_response": {"method": "Perturbation theory in r²SCAN+rVV10 by our DFT code, on a shifted 2×2×2 mesh, with the ions' part from the harmonic modes at Γ. One soft mode can dominate that part in a cell.", "known_error": "These weren't themselves checked against measurements. In 356 oxide cells both constants were a median 2% above those of a method in VASP, whose static constant erred by about 25% against measured oxides. That one was 1.6 to 1.8 times too high for five of nine films with much La or Zr, and only 0.4 to 0.6 of the four highest measured constants, those of Nb₂O₅, SrTa₂O₆, LaLuO₃ and a bismuth borate.", "electronic_dielectric_constant": 5.84, "static_dielectric_constant": 25.1, "mean_born_charges_e": {"Al": 2.91, "Hf": 4.82, "N": -3.33, "O": -2.69, "Sc": 3.76}}, "notes_on_the_results": {"remarks": ["3 of the 6 melts showed Bragg peaks at first, and ended amorphous only when cooled again, faster."]}, "run_times": ["r²SCAN+rVV10 relaxation, perturbation theory with a field and Allen–Feldman sums in our DFT code (99 atoms): 855 s on 16 vCPUs (AMD EPYC)."]}